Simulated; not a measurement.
{"material": "amorphous C₆₅Si₃₀H₅ at 2.129 g/cm³", "family": "covalent amorphous films", "design": {"base": "C", "second": "H", "second_percent": 5, "third": "Si", "third_percent": 30, "fourth": null, "fourth_percent": 0, "packing": 78}, "nominal_atomic_percent": {"C": 65.0, "H": 5.0, "Si": 30.0}, "method": "One cell of this glass, which learned potentials quenched from the melt and DFT then relaxed. One cell's values scatter about the glass's. Springs hindered gas molecules from forming while it was hot, and where there is Si they also hinder any O from bonding to C or H. The density is an input. So fast a quench leaves far more dangling bonds than a real film has, and the composition may really crystallise or unmix. VASP then calculated the cells in r²SCAN+rVV10 at one k-point, without spin. A cell counts as relaxed if no force is over 0.15 eV/Å. A learned potential proposes how the ions follow a strain or a field, and directions in which it slides are pinned. That can leave one cell's modulus a fifth too high. The moduli are Voigt's averages, an upper bound. Neighbours are counted within 0.4 Å of the sum of their covalent radii but not across four-membered rings, and their means are over the atoms other than hydrogen. The mean bond length averages each kind of bond's median, and leaves out bonds to hydrogen. The formation energy is from the elements' crystals and molecules, whose runs had their own cutoff and k-meshes, with no correction. The electrons' responses are plain r²SCAN's. The spectrum is of independent electrons on a finer mesh, with the empty bands raised by HSE06's shift. The index is at 633 nm, from ε∞ in a finite field, with that spectrum's dispersion. A defect's absorption can pull a cell's index below √ε∞.", "check_against_measurements": {"summary": "Against measurements on deposited films, at their measured densities, this method's mean error, and its root-mean-square error in a change, were: Young's modulus 15% high and 31% (9 cases, and 4 with no value); index 31% high and 76% (10 cases, and 7 with no value); dielectric constant κ 4% low and 23% (13 cases, and 1 with no value). Over amorphous materials of all sorts, they were 1% high and 2% for 50 bond lengths, and 1% high and 13% for 53 coordination numbers. The index did no better than predicting no change. No formation energy or thermal conductivity was compared.", "properties": {"Young's modulus": {"bar": "missed, with an error in a change of 31%, against a bar of 22% and 143% for predicting no change", "least_change_taken_as_resolved": "37%"}, "dielectric constant κ": {"bar": "missed, with an error in a change of 23%, against a bar of 15% and 40% for predicting no change", "least_change_taken_as_resolved": "27%"}, "mean bond length": {"bar": "missed, with an error in a change of 2.7% among films, against a bar of 2% and 22% for predicting no change", "least_change_taken_as_resolved": "4%"}, "mean coordination number": {"bar": "missed, with an error in a change of 13% (15% among films), against a bar of 10% and 69% for predicting no change", "least_change_taken_as_resolved": "17%"}}, "failed": {"refractive index": "an error in a change of 76%, against a bar of 3.5% and 18% for predicting no change"}}, "atoms_in_the_cell": {"C": 68, "H": 6, "Si": 31}, "density_g_per_cm3": 2.129, "youngs_modulus_gpa": 154.13, "mean_coordination": 3.414, "mean_bond_length_angstrom": 1.762, "formation_energy_ev_per_atom": 0.492, "pressure_gpa": -0.859, "bulk_modulus_gpa": 100.949, "shear_modulus_gpa": 61.873, "failures": [], "structure_from_the_learned_potential": {"cubic_cell_side_angstrom": 10.972, "positions_angstrom": {"C": [[10.324, 2.18, 7.406], [7.015, 10.404, 0.024], [8.968, 3.015, 5.389], [6.477, 0.217, 1.011], [1.538, 6.299, 1.055], [1.231, 5.999, 5.182], [8.244, 7.382, 0.642], [4.027, 2.941, 8.373], [0.26, 4.239, 10.685], [9.836, 9.227, 10.417], [10.474, 2.884, 8.753], [6.412, 0.176, 2.445], [3.194, 2.611, 5.449], [4.238, 3.984, 10.537], [4.418, 8.372, 8.783], [9.653, 1.664, 2.68], [8.662, 7.054, 6.228], [3.036, 5.621, 6.779], [7.405, 10.915, 4.686], [3.654, 7.079, 2.309], [1.925, 7.918, 8.42], [3.494, 3.715, 0.668], [8.5, 10.691, 5.556], [9.283, 2.683, 1.784], [1.264, 7.267, 7.369], [7.035, 8.4, 8.773], [3.81, 2.246, 4.143], [1.756, 2.188, 5.439], [8.375, 10.625, 6.934], [10.102, 6.925, 6.114], [8.093, 5.601, 8.955], [2.469, 0.828, 9.92], [10.663, 8.698, 9.284], [5.628, 6.235, 8.729], [1.641, 1.262, 10.928], [3.856, 4.08, 9.114], [0.949, 2.621, 4.428], [0.404, 3.793, 9.229], [10.496, 9.781, 3.545], [9.216, 2.642, 9.605], [5.364, 1.072, 2.824], [5.79, 1.446, 0.618], [10.277, 9.108, 2.498], [7.255, 4.706, 0.761], [0.242, 1.189, 0.074], [5.717, 7.666, 8.799], [5.032, 1.921, 1.7], [6.618, 5.261, 9.043], [3.278, 7.565, 8.725], [1.175, 8.969, 9.186], [9.239, 3.013, 6.727], [10.797, 6.369, 4.984], [5.352, 10.123, 6.69], [1.939, 5.177, 4.358], [4.811, 1.252, 4.073], [5.881, 1.942, 10.236], [7.748, 6.87, 5.234], [10.832, 7.405, 7.227], [3.357, 2.968, 3.026], [10.077, 7.933, 8.321], [0.178, 6.568, 0.69], [2.566, 6.901, 1.705], [10.466, 5.513, 0.049], [1.903, 6.334, 6.471], [7.498, 10.831, 3.27], [4.019, 2.919, 1.795], [8.804, 1.16, 9.586], [10.159, 6.039, 3.811]], "H": [[2.134, 1.891, 0.7], [10.724, 10.725, 8.338], [5.271, 9.142, 6.18], [1.244, 4.12, 8.629], [10.77, 5.609, 3.027], [1.617, 9.106, 10.178]], "Si": [[8.643, 5.715, 10.76], [7.864, 8.84, 10.499], [5.876, 6.891, 5.38], [6.876, 10.085, 7.804], [1.737, 4.436, 0.871], [5.748, 0.549, 5.526], [4.669, 2.603, 6.645], [10.345, 10.805, 5.081], [7.109, 6.378, 1.775], [6.105, 3.948, 10.385], [7.795, 3.535, 2.103], [5.208, 6.979, 3.081], [1.697, 3.821, 3.16], [8.371, 7.299, 8.06], [7.605, 3.827, 4.394], [4.188, 10.199, 8.153], [8.359, 6.04, 3.715], [7.031, 0.625, 9.551], [8.347, 3.818, 8.31], [10.171, 2.027, 4.351], [3.87, 5.821, 8.371], [4.186, 1.33, 9.359], [9.512, 0.536, 8.009], [0.828, 1.084, 6.676], [5.67, 4.553, 5.447], [1.919, 10.747, 8.458], [10.213, 2.742, 0.247], [9.168, 10.92, 2.252], [3.374, 4.546, 5.327], [9.816, 0.073, 10.864], [10.001, 8.062, 0.97]]}}, "structure_relaxed_by_dft": {"cubic_cell_side_angstrom": 10.972, "positions_angstrom": {"C": [[10.293, 2.176, 7.417], [6.992, 10.401, 0.028], [8.886, 3.004, 5.424], [6.474, 0.23, 1.019], [1.58, 6.323, 1.013], [1.24, 5.987, 5.173], [8.238, 7.407, 0.675], [4.044, 2.901, 8.386], [0.264, 4.251, 10.662], [9.832, 9.218, 10.402], [10.454, 2.894, 8.741], [6.439, 0.206, 2.452], [3.14, 2.616, 5.421], [4.26, 3.999, 10.539], [4.427, 8.3, 8.783], [9.534, 1.71, 2.671], [8.659, 7.074, 6.22], [3.056, 5.59, 6.737], [7.395, 10.932, 4.693], [3.646, 7.047, 2.4], [1.922, 7.857, 8.447], [3.517, 3.745, 0.68], [8.49, 10.675, 5.561], [9.392, 2.779, 1.816], [1.279, 7.229, 7.379], [7.048, 8.387, 8.777], [3.75, 2.213, 4.111], [1.681, 2.207, 5.4], [8.338, 10.636, 6.942], [10.114, 6.931, 6.106], [8.175, 5.623, 8.981], [2.466, 0.821, 9.945], [10.663, 8.691, 9.271], [5.688, 6.171, 8.624], [1.63, 1.31, 10.925], [3.871, 4.052, 9.129], [0.84, 2.63, 4.396], [0.384, 3.807, 9.2], [10.485, 9.861, 3.51], [9.186, 2.656, 9.59], [5.379, 1.11, 2.833], [5.799, 1.475, 0.627], [10.29, 9.174, 2.458], [7.282, 4.711, 0.758], [0.233, 1.186, 0.044], [5.757, 7.58, 8.778], [5.056, 1.969, 1.717], [6.697, 5.126, 8.923], [3.298, 7.498, 8.749], [1.181, 8.919, 9.207], [9.184, 3.015, 6.755], [10.807, 6.357, 4.975], [5.31, 10.136, 6.703], [1.943, 5.183, 4.315], [4.796, 1.258, 4.076], [5.936, 1.975, 10.259], [7.728, 6.895, 5.236], [10.843, 7.392, 7.213], [3.292, 2.932, 3.0], [10.085, 7.93, 8.308], [0.192, 6.563, 0.732], [2.59, 6.874, 1.735], [10.472, 5.536, 0.071], [1.91, 6.304, 6.462], [7.507, 10.826, 3.273], [4.017, 2.944, 1.795], [8.792, 1.14, 9.606], [10.176, 6.023, 3.806]], "H": [[2.104, 1.98, 0.676], [10.722, 10.713, 8.336], [5.248, 9.171, 6.15], [1.244, 4.096, 8.598], [10.786, 5.597, 3.014], [1.601, 9.037, 10.216]], "Si": [[8.661, 5.751, 10.765], [7.852, 8.835, 10.494], [5.861, 6.921, 5.426], [6.845, 10.083, 7.8], [1.752, 4.457, 0.839], [5.739, 0.566, 5.542], [4.635, 2.635, 6.638], [10.328, 10.776, 5.109], [7.113, 6.4, 1.793], [6.14, 3.942, 10.379], [7.964, 3.813, 2.214], [5.209, 6.858, 3.161], [1.639, 3.817, 3.138], [8.384, 7.288, 8.063], [7.52, 3.797, 4.434], [4.161, 10.136, 8.165], [8.366, 5.993, 3.753], [7.016, 0.599, 9.555], [8.31, 3.893, 8.312], [10.07, 1.998, 4.414], [3.909, 5.763, 8.319], [4.181, 1.28, 9.378], [9.499, 0.519, 8.015], [0.822, 1.092, 6.673], [5.626, 4.595, 5.449], [1.908, 10.72, 8.49], [10.211, 2.755, 0.182], [9.161, 10.893, 2.233], [3.357, 4.533, 5.262], [9.847, 0.059, 10.821], [10.003, 8.065, 0.962]]}}, "run_times": ["melt and quenches on learned NEPs in LAMMPS, and an anneal on PET-MAD-S 1.6, 6 runs (101 to 105 atoms): 5,407 to 5,930 s each on 4 vCPUs (AMD EPYC).", "r²SCAN+rVV10 relaxation in VASP, 4 runs (101 to 105 atoms): 318 to 944 s each on 16 vCPUs (AMD EPYC, Intel Xeon).", "r²SCAN response to a field in VASP, 2 runs (101 to 105 atoms): 1,177 to 2,894 s each on 16 vCPUs (AMD EPYC, Intel Xeon).", "a step, with no result: 4,032 s on 16 vCPUs (Intel Xeon).", "r²SCAN+rVV10 force constants in VASP, 2 runs (101 to 105 atoms): 287 to 721 s each on 16 vCPUs (AMD EPYC, Intel Xeon).", "r²SCAN+rVV10 elastic constants in VASP, 4 runs (101 to 105 atoms): 656 to 915 s each on 16 vCPUs (AMD EPYC, Intel Xeon).", "HSE06 levels in VASP, 2 runs (101 to 105 atoms): 84 to 107 s each on 16 vCPUs (AMD EPYC).", "r²SCAN optical spectrum in VASP, 2 runs (101 to 105 atoms): 328 to 352 s each on 16 vCPUs (AMD EPYC, Intel Xeon)."]}